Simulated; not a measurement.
{"formula": "Ca2Ni5Zn5", "space_group": "Pmmm", "property": "relaxed structure and formation energy", "method": {"name": "r²SCAN", "program": "dft", "known_error": "On alloys and other crystals with few anions or none in our tests, it missed measured formation enthalpies by 0.05 eV per atom and volumes by 1.5% on average. Its competing phases and elements may have used any of our builds. Put on one zero, their energies agreed within 0.13 meV per atom in nine of ten, but about one magnetic run in fifty ended in another state."}, "notes": ["A learned potential took the relaxation's first steps, and DFT finished it. No distortion of lower symmetry was looked for, except any that an order of spins or orbitals brings, so the crystal may be unstable against one.", "The hull is built from a list of measured and predicted phases of these elements, in the same method. Most of those were relaxed by a learned potential and then loosely by DFT, which in a few left the potential's cell as it was.", "In our tests the cohesive energies of 22 transition metals missed by 0.4 eV per atom on average, and a compound carries its elements' errors in proportion.", "The states at the Fermi level are averaged over about 0.1 eV.", "A label such as Ca1 counts that element's sites, in the structure's order.", "The formation energy is relative to fcc Ca, ferromagnetic fcc Ni and hcp Zn.", "Our list of phases has no other structure of this formula, so none was compared."], "structure": {"cell": {"a": 3.914, "b": 5.136, "c": 8.893}, "sites": [["Ca", "1a", 0, 0, 0], ["Ca", "1g", 0, 0.5, 0.5], ["Ni", "1d", 0.5, 0, 0.5], ["Ni", "4v", 0.5, 0.2478, 0.2525], ["Zn", "1f", 0.5, 0.5, 0], ["Zn", "2q", 0, 0, 0.3329], ["Zn", "2r", 0, 0.5, 0.1792]], "relaxed_in": "r²SCAN", "before_relaxation": {"source": "a calculated one from the Alexandria database", "space_group": "Pmmm", "cell": {"a": 3.965, "b": 5.2, "c": 9.021}, "sites": [["Ca", "1a", 0, 0, 0], ["Ca", "1g", 0, 0.5, 0.5], ["Ni", "1d", 0.5, 0, 0.5], ["Ni", "4v", 0.5, 0.248, 0.2522], ["Zn", "1f", 0.5, 0.5, 0], ["Zn", "2q", 0, 0, 0.3332], ["Zn", "2r", 0, 0.5, 0.1796]]}}, "values": {"formation_energy_eV_per_atom": -0.262, "energy_above_hull_meV_per_atom": 18, "cohesive_energy_eV_per_atom": 3.16, "band_gap_eV": 0.0, "states_at_fermi_level_per_eV_per_atom": 0.45, "unenhanced_sommerfeld_coefficient_mJ_per_K2_per_mol_of_atoms": 1.06, "density_g_per_cm3": 6.51, "volume_Å3_per_atom": 14.9, "magnetic_order": "none", "dimensions_of_bonding": 3, "is_polar": false, "nearest_neighbours_Å": {"Ni–Zn": 2.44, "Zn–Zn": 2.52, "Ca–Zn": 2.85}, "neighbours": {"Ca1": "10 Zn (2 at 2.96, 4 at 3.02 and 4 at 3.23 Å) and 8 Ni at 3.24 Å", "Ca2": "6 Zn (2 at 2.85 and 4 at 2.97 Å) and 12 Ni (8 at 3.22 and 4 at 3.23 Å)", "Ni1": "4 Zn at 2.46 Å, 4 Ni at 2.54 Å and 4 Ca at 3.23 Å [icosahedron]", "Ni2": "5 Zn (4 at 2.44 and 1 at 2.59 Å), 3 Ni (2 at 2.54 and 1 at 2.59 Å) and 4 Ca (2 at 3.22 and 2 at 3.24 Å) [icosahedron]", "Zn1": "4 Zn at 2.52 Å, 4 Ni at 2.59 Å and 4 Ca at 3.23 Å [icosahedron]", "Zn2": "6 Ni (4 at 2.44 and 2 at 2.46 Å), 3 Zn (2 at 2.91 and 1 at 2.97 Å) and 3 Ca (1 at 2.96 and 2 at 2.97 Å)", "Zn3": "4 Ni at 2.44 Å, 4 Zn (2 at 2.52 and 2 at 2.91 Å) and 3 Ca (1 at 2.85 and 2 at 3.02 Å)"}, "shortest_distances_of_other_pairs_Å": {"Ca–Ca": 3.91}, "lowest_mixture_of_other_formulas": [{"formula": "CaNi2Zn3", "space_group": "P6/mmm", "share_of_atoms": 0.5, "formation_energy_eV_per_atom": -0.31, "structure_is_from": "the Materials Project"}, {"formula": "CaNi3Zn2", "space_group": "P6/mmm", "share_of_atoms": 0.5, "formation_energy_eV_per_atom": -0.251, "structure_is_from": "OQMD"}], "energy_above_that_mixture_meV_per_atom": 18}, "notes_on_the_results": {"notes": ["The relaxed crystal is itself among the listed phases, one from Alexandria.", "No lower state came from starting with parallel or opposed spins."]}, "run_times": {"relaxation_and_ground_state": ["The learned potential PET-OMat, first guess at the structure, which DFT may not use (12 atoms): 11 s on 4 vCPUs (AMD EPYC).", "r²SCAN single point, 11 runs (12 atoms): from 14 s (192 k-points, light settings) to 52 s (504 k-points) on 4 vCPUs (AMD EPYC), summing to 5.2 min.", "r²SCAN single point, 3 runs (24 atoms, spin-polarised, light settings): from 15 s (96 k-points) to 21 s (112 k-points) on 16 vCPUs (AMD EPYC), summing to 51 s.", "r²SCAN relaxation, 2 runs (12 atoms): 14 s (210 k-points, 6 steps) and 18 s (504 k-points, 4 steps) on 16 vCPUs (AMD EPYC).", "r²SCAN single point with band energies (12 atoms, 252 k-points, bands at 225 k-points): 14 s on 16 vCPUs (AMD EPYC).", "Together these used 47 vCPU-minutes."]}}